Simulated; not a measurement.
{"material": "amorphous Ge₁O₁.₇₁N₀.₁₉ on Si", "family": "amorphous insulators on silicon, germanium and other cubic channels", "design": {"channel": "Si", "host": "Ge", "guest": null, "share": 0.1, "nitrogen": 0.1}, "what": "one periodic stack of amorphous Ge₁O₁.₇₁N₀.₁₉ and Si(001), with two interfaces", "formula": "Ge44N10O89Si88", "method": "A stack is periodic, with two abrupt interfaces on Si(001), and has no native oxide, interlayer, hydrogen or fixed charge. The insulator has just enough extra anions to take the electrons of the faces' cut bonds. The insulator was melted and quenched between the faces by the learned potential PET-MAD, with every mass set to 25 u, under restraints that keep the channel whole, its back bonds free of anions, the anions apart and the film unpolarised. Then r²SCAN relaxed it for up to about eight steps at one k-point, with the channel's inner planes held, and lined up the two sides by the potentials at their atoms. The insulator's edges are medians over 6 cells of the glass alone, which PET-MAD quenched and r²SCAN relaxed. They are from PBE0 with 1/ε∞ of exact exchange, in one snapshot of PET-MAD's zero-point and 300 K vibrations. The channel's edges are HSE06's at r²SCAN's lattice, with the valence edge raised as spin–orbit coupling raises r²SCAN's. The code is our DFT code, but for the channel's lattice and spin–orbit shift and the glass's ε∞, which are VASP's.", "check_against_measurements": {"summary": "This method failed its check, against internal photoemission from one group on 12 channels and photoemission from seven groups on silicon. Between channels, a change in the insulator's conduction edge over the channel's valence edge was 0.68 eV off (root mean square), where 0.5 was allowed and predicting no change gives 0.70. A change of insulator was 0.69 eV off for electrons, against 0.64, and 0.87 for holes, against 0.92. Without silica, both were about twice as far off as predicting no change. Against internal photoemission, the conduction edges of insulators other than silica lay 0.5 eV too low on silicon, on average, and 0.5 eV too high on germanium. Barriers for holes were 0.7 eV too high on average, and Al₂O₃'s and HfO₂'s on silicon 0.9 to 2.3 eV too high. Nine of the alloy channels weren't compared, SiGe among them. The channel's gap, which the barrier for electrons subtracts, is unchecked, as are the density, the permittivity and the bonds.", "properties": {}}, "caveats": ["The potential feels no long-range field, and it sets where the ions near the interface end up, and so the interface's dipole. Melting eight pairs again in r²SCAN moved their mean barriers by up to 0.7 eV, and the standard errors leave that out.", "A stack has a gap if r²SCAN gives it over 0.3 eV at its one k-point. The others are averaged in, and the mean is unsound if they are the majority.", "By our own rule, a cell is partly crystallised if its cations' strongest Bragg peak is over half a perfect crystal's. Glassy ones have 0.15 to 0.4 of it, and some lie between.", "The hybrid's gaps of these glasses can miss those of real films by about 2 eV either way. Silica's is 9.9 eV against a measured 8.9 (Afanas'ev and Stesmans, 2000)."], "this_stack": {"electron_barrier_ev": 0.988, "hole_barrier_ev": 3.731, "r2scan_gap_at_one_k_point_ev": 1.277}, "mean_of_all_stacks": {"electron_barrier_ev": null, "hole_barrier_ev": null, "percent_with_a_gap": 40.0}, "partly_crystallised": false, "strongest_bragg_peak_of_the_cations": 0.298, "mean_atom_of_the_channel_faces": {"bonds_to_insulator_anions": 2.125, "bonds_to_insulator_cations": 0.0, "bonds_along_the_face": 0.0, "share_with_under_four_bonds": 0.0}, "largest_force_left_ev_angstrom": 1.814, "quench_ps": 14.4, "structure_from_learned_potential": {"lattice_angstrom": [[10.88, 0.0, 0.0], [0.0, 10.88, 0.0], [0.0, 0.0, 33.212]], "sites_fractional": [["Si", 0.9409, 0.9798, 0.4079], ["Si", 0.2971, 0.2238, 0.422], ["Si", 0.0284, 0.523, 0.4114], ["Si", 0.2142, 0.7475, 0.4161], ["Si", 0.5375, 0.0141, 0.4077], ["Si", 0.7248, 0.2383, 0.4122], ["Si", 0.4347, 0.4771, 0.4031], ["Si", 0.7487, 0.7613, 0.409], ["Si", 0.1484, 0.402, 0.3688], ["Si", 0.3784, 0.1097, 0.3695], ["Si", 0.1061, 0.8787, 0.3723], ["Si", 0.3602, 0.6479, 0.3698], ["Si", 0.6046, 0.3717, 0.3708], ["Si", 0.8643, 0.1371, 0.3669], ["Si", 0.6331, 0.8772, 0.3643], ["Si", 0.8706, 0.6188, 0.3723], ["Si", 0.0113, 0.2558, 0.3305], ["Si", 0.2428, 0.9933, 0.3297], ["Si", 0.9939, 0.7459, 0.3293], ["Si", 0.2599, 0.5156, 0.3243], ["Si", 0.4936, 0.2435, 0.3276], ["Si", 0.7534, 0.0059, 0.3249], ["Si", 0.5003, 0.753, 0.3278], ["Si", 0.7429, 0.4956, 0.3303], ["Si", 0.125, 0.125, 0.2866], ["Si", 0.375, 0.375, 0.2866], ["Si", 0.125, 0.625, 0.2866], ["Si", 0.375, 0.875, 0.2866], ["Si", 0.625, 0.125, 0.2866], ["Si", 0.875, 0.375, 0.2866], ["Si", 0.625, 0.625, 0.2866], ["Si", 0.875, 0.875, 0.2866], ["Si", 0.0, 0.0, 0.2457], ["Si", 0.25, 0.25, 0.2457], ["Si", 0.0, 0.5, 0.2457], ["Si", 0.25, 0.75, 0.2457], ["Si", 0.5, 0.0, 0.2457], ["Si", 0.75, 0.25, 0.2457], ["Si", 0.5, 0.5, 0.2457], ["Si", 0.75, 0.75, 0.2457], ["Si", 0.125, 0.375, 0.2047], ["Si", 0.375, 0.125, 0.2047], ["Si", 0.125, 0.875, 0.2047], ["Si", 0.375, 0.625, 0.2047], ["Si", 0.625, 0.375, 0.2047], ["Si", 0.875, 0.125, 0.2047], ["Si", 0.625, 0.875, 0.2047], ["Si", 0.875, 0.625, 0.2047], ["Si", 0.0, 0.25, 0.1638], ["Si", 0.25, 0.0, 0.1638], ["Si", 0.0, 0.75, 0.1638], ["Si", 0.25, 0.5, 0.1638], ["Si", 0.5, 0.25, 0.1638], ["Si", 0.75, 0.0, 0.1638], ["Si", 0.5, 0.75, 0.1638], ["Si", 0.75, 0.5, 0.1638], ["Si", 0.125, 0.125, 0.1228], ["Si", 0.375, 0.375, 0.1228], ["Si", 0.125, 0.625, 0.1228], ["Si", 0.375, 0.875, 0.1228], ["Si", 0.625, 0.125, 0.1228], ["Si", 0.875, 0.375, 0.1228], ["Si", 0.625, 0.625, 0.1228], ["Si", 0.875, 0.875, 0.1228], ["Si", 0.0021, 0.0006, 0.0811], ["Si", 0.2505, 0.2482, 0.0798], ["Si", 0.0032, 0.5001, 0.0803], ["Si", 0.2491, 0.7478, 0.0802], ["Si", 0.5022, 0.0012, 0.0834], ["Si", 0.7495, 0.2496, 0.0818], ["Si", 0.4979, 0.5056, 0.0821], ["Si", 0.7556, 0.7394, 0.0817], ["Si", 0.1239, 0.3743, 0.0378], ["Si", 0.3864, 0.1246, 0.04], ["Si", 0.1314, 0.8803, 0.0387], ["Si", 0.3751, 0.6226, 0.0382], ["Si", 0.6156, 0.3722, 0.0445], ["Si", 0.8686, 0.1202, 0.0409], ["Si", 0.6267, 0.8701, 0.0465], ["Si", 0.8804, 0.6194, 0.0366], ["Si", 0.9764, 0.2583, 0.0007], ["Si", 0.2882, 0.9767, 0.9984], ["Si", 0.9821, 0.7799, 0.999], ["Si", 0.2752, 0.4728, 0.9963], ["Si", 0.4894, 0.2725, 0.9989], ["Si", 0.7595, 0.9694, 0.0025], ["Si", 0.4935, 0.7713, 0.0029], ["Si", 0.8185, 0.493, 0.9796], ["O", 0.8868, 0.5795, 0.5894], ["Ge", 0.2159, 0.7563, 0.8058], ["O", 0.0723, 0.1022, 0.8268], ["O", 0.5697, 0.2298, 0.9606], ["Ge", 0.6471, 0.4156, 0.5359], ["O", 0.2402, 0.5303, 0.952], ["Ge", 0.3484, 0.5493, 0.9119], ["N", 0.449, 0.164, 0.601], ["N", 0.2889, 0.4848, 0.8655], ["Ge", 0.3958, 0.8806, 0.4839], ["O", 0.0409, 0.735, 0.9561], ["Ge", 0.83, 0.362, 0.5927], ["O", 0.5178, 0.3306, 0.5211], ["O", 0.2265, 0.059, 0.5755], ["O", 0.6527, 0.7015, 0.4419], ["N", 0.4595, 0.5111, 0.4533], ["Ge", 0.2324, 0.437, 0.5464], ["O", 0.8166, 0.2175, 0.8157], ["O", 0.511, 0.9396, 0.7506], ["Ge", 0.6791, 0.4879, 0.8569], ["O", 0.363, 0.4239, 0.7848], ["Ge", 0.7981, 0.2378, 0.8682], ["O", 0.8947, 0.5384, 0.9408], ["O", 0.8946, 0.7416, 0.6638], ["O", 0.1847, 0.1679, 0.4469], ["Ge", 0.9544, 0.6174, 0.6377], ["Ge", 0.0622, 0.1252, 0.4805], ["Ge", 0.9778, 0.8991, 0.5365], ["O", 0.1315, 0.8421, 0.8411], ["Ge", 0.7572, 0.1164, 0.6828], ["N", 0.0335, 0.9058, 0.592], ["O", 0.6729, 0.0021, 0.9642], ["Ge", 0.9577, 0.6647, 0.9169], ["Ge", 0.1288, 0.1047, 0.9292], ["O", 0.4886, 0.939, 0.5878], ["Ge", 0.5791, 0.5939, 0.7086], ["O", 0.479, 0.4709, 0.9306], ["O", 0.1065, 0.6584, 0.6246], ["O", 0.4183, 0.256, 0.4486], ["O", 0.3788, 0.0118, 0.5137], ["O", 0.6868, 0.1179, 0.7303], ["Ge", 0.7773, 0.3476, 0.7869], ["Ge", 0.583, 0.5978, 0.9342], ["O", 0.9409, 0.4804, 0.6651], ["O", 0.7989, 0.7046, 0.8175], ["O", 0.1214, 0.633, 0.4285], ["O", 0.1462, 0.601, 0.8046], ["O", 0.5885, 0.7218, 0.9692], ["Ge", 0.1296, 0.768, 0.5855], ["O", 0.4718, 0.7162, 0.7081], ["O", 0.8668, 0.3783, 0.7456], ["Ge", 0.5523, 0.0937, 0.7592], ["Ge", 0.4793, 0.3583, 0.7555], ["Ge", 0.9739, 0.5919, 0.5418], ["O", 0.3472, 0.5494, 0.5452], ["O", 0.0445, 0.9922, 0.9039], ["O", 0.7561, 0.1144, 0.8987], ["O", 0.9567, 0.0707, 0.4456], ["O", 0.8734, 0.0041, 0.6818], ["Ge", 0.4086, 0.693, 0.5587], ["Ge", 0.1323, 0.5074, 0.8477], ["O", 0.6745, 0.5009, 0.971], ["Ge", 0.0751, 0.2357, 0.8561], ["O", 0.8338, 0.9147, 0.522], ["Ge", 0.5532, 0.6367, 0.478], ["O", 0.5456, 0.5244, 0.8315], ["O", 0.0822, 0.477, 0.5539], ["O", 0.8773, 0.9426, 0.8381], ["O", 0.6468, 0.5723, 0.6611], ["Ge", 0.8195, 0.6899, 0.7658], ["O", 0.0486, 0.1883, 0.6201], ["O", 0.4431, 0.2047, 0.7434], ["O", 0.0874, 0.3671, 0.8267], ["O", 0.823, 0.8375, 0.7439], ["O", 0.6347, 0.1203, 0.4227], ["O", 0.2605, 0.3215, 0.5801], ["O", 0.057, 0.2721, 0.7039], ["Ge", 0.1391, 0.1997, 0.6656], ["O", 0.4489, 0.9729, 0.6713], ["O", 0.6817, 0.3428, 0.8803], ["O", 0.8509, 0.8657, 0.4222], ["O", 0.5675, 0.1016, 0.8118], ["O", 0.4972, 0.4569, 0.7149], ["O", 0.2788, 0.2784, 0.6632], ["O", 0.0915, 0.999, 0.5106], ["Ge", 0.3881, 0.5325, 0.823], ["O", 0.8668, 0.352, 0.9862], ["Ge", 0.4601, 0.7734, 0.8589], ["O", 0.8626, 0.7784, 0.8978], ["O", 0.2476, 0.0367, 0.9557], ["O", 0.6647, 0.8527, 0.6786], ["Ge", 0.3802, 0.0439, 0.5663], ["O", 0.9999, 0.2552, 0.5031], ["O", 0.5084, 0.0851, 0.8964], ["O", 0.2702, 0.8212, 0.4547], ["N", 0.4664, 0.749, 0.5086], ["N", 0.6166, 0.856, 0.856], ["O", 0.4347, 0.4393, 0.6293], ["O", 0.7753, 0.3104, 0.4515], ["Ge", 0.0317, 0.9639, 0.8515], ["O", 0.8115, 0.2641, 0.6718], ["Ge", 0.6264, 0.1137, 0.93], ["O", 0.1701, 0.7782, 0.7565], ["O", 0.1692, 0.0384, 0.6621], ["Ge", 0.1107, 0.0385, 0.6114], ["O", 0.6211, 0.3322, 0.7785], ["O", 0.7895, 0.339, 0.5294], ["O", 0.6699, 0.0908, 0.6396], ["O", 0.0389, 0.1789, 0.965], ["Ge", 0.4158, 0.3769, 0.4841], ["N", 0.0529, 0.7358, 0.5366], ["O", 0.3671, 0.3544, 0.9901], ["Ge", 0.3654, 0.2981, 0.6191], ["O", 0.4907, 0.9323, 0.4451], ["O", 0.7973, 0.4701, 0.8211], ["O", 0.2611, 0.3763, 0.498], ["O", 0.6922, 0.6013, 0.8936], ["O", 0.1862, 0.2114, 0.8942], ["O", 0.8984, 0.5304, 0.5003], ["N", 0.6672, 0.4258, 0.5891], ["Ge", 0.8959, 0.369, 0.4845], ["Ge", 0.5224, 0.8682, 0.7034], ["Ge", 0.8208, 0.8541, 0.6919], ["Ge", 0.5673, 0.523, 0.6182], ["O", 0.6424, 0.5596, 0.5129], ["O", 0.3899, 0.8711, 0.9872], ["O", 0.2801, 0.3699, 0.401], ["O", 0.8712, 0.8777, 0.9888], ["O", 0.6896, 0.6102, 0.7462], ["O", 0.0468, 0.5957, 0.8804], ["O", 0.9517, 0.6191, 0.7498], ["N", 0.374, 0.7006, 0.8163], ["O", 0.9906, 0.4131, 0.4409], ["N", 0.4426, 0.6872, 0.9048], ["O", 0.39, 0.9216, 0.8502], ["O", 0.9454, 0.2679, 0.886], ["Ge", 0.5225, 0.0387, 0.6294], ["Ge", 0.5308, 0.0019, 0.8515], ["Ge", 0.7806, 0.82, 0.8536], ["O", 0.29, 0.7864, 0.5775], ["Ge", 0.1166, 0.6191, 0.7402], ["Ge", 0.9205, 0.3542, 0.6974], ["O", 0.5233, 0.6608, 0.5935]]}, "structure_after_r2scan": {"lattice_angstrom": [[10.88, 0.0, 0.0], [0.0, 10.88, 0.0], [0.0, 0.0, 33.212]], "sites_fractional": [["Si", 0.9393, 0.9757, 0.4084], ["Si", 0.2986, 0.2175, 0.422], ["Si", 0.0303, 0.5195, 0.4107], ["Si", 0.2135, 0.7431, 0.4154], ["Si", 0.5374, 0.0128, 0.408], ["Si", 0.7236, 0.236, 0.4124], ["Si", 0.4361, 0.4726, 0.4028], ["Si", 0.7495, 0.7577, 0.4081], ["Si", 0.1486, 0.3981, 0.3684], ["Si", 0.3783, 0.1062, 0.3689], ["Si", 0.1055, 0.8771, 0.3729], ["Si", 0.3612, 0.6444, 0.37], ["Si", 0.6048, 0.3691, 0.3708], ["Si", 0.8644, 0.1348, 0.3677], ["Si", 0.6317, 0.8757, 0.3646], ["Si", 0.8718, 0.6157, 0.3719], ["Si", 0.0108, 0.2543, 0.3308], ["Si", 0.2415, 0.9912, 0.3294], ["Si", 0.9939, 0.7451, 0.3291], ["Si", 0.2591, 0.5134, 0.3242], ["Si", 0.4931, 0.2424, 0.3275], ["Si", 0.7526, 0.0051, 0.3251], ["Si", 0.4994, 0.7519, 0.3275], ["Si", 0.7427, 0.4943, 0.3299], ["Si", 0.125, 0.125, 0.2866], ["Si", 0.375, 0.375, 0.2866], ["Si", 0.125, 0.625, 0.2866], ["Si", 0.375, 0.875, 0.2866], ["Si", 0.625, 0.125, 0.2866], ["Si", 0.875, 0.375, 0.2866], ["Si", 0.625, 0.625, 0.2866], ["Si", 0.875, 0.875, 0.2866], ["Si", 0.0, 0.0, 0.2457], ["Si", 0.25, 0.25, 0.2457], ["Si", 0.0, 0.5, 0.2457], ["Si", 0.25, 0.75, 0.2457], ["Si", 0.5, 0.0, 0.2457], ["Si", 0.75, 0.25, 0.2457], ["Si", 0.5, 0.5, 0.2457], ["Si", 0.75, 0.75, 0.2457], ["Si", 0.125, 0.375, 0.2047], ["Si", 0.375, 0.125, 0.2047], ["Si", 0.125, 0.875, 0.2047], ["Si", 0.375, 0.625, 0.2047], ["Si", 0.625, 0.375, 0.2047], ["Si", 0.875, 0.125, 0.2047], ["Si", 0.625, 0.875, 0.2047], ["Si", 0.875, 0.625, 0.2047], ["Si", 0.0, 0.25, 0.1638], ["Si", 0.25, 0.0, 0.1638], ["Si", 0.0, 0.75, 0.1638], ["Si", 0.25, 0.5, 0.1638], ["Si", 0.5, 0.25, 0.1638], ["Si", 0.75, 0.0, 0.1638], ["Si", 0.5, 0.75, 0.1638], ["Si", 0.75, 0.5, 0.1638], ["Si", 0.125, 0.125, 0.1228], ["Si", 0.375, 0.375, 0.1228], ["Si", 0.125, 0.625, 0.1228], ["Si", 0.375, 0.875, 0.1228], ["Si", 0.625, 0.125, 0.1228], ["Si", 0.875, 0.375, 0.1228], ["Si", 0.625, 0.625, 0.1228], ["Si", 0.875, 0.875, 0.1228], ["Si", 0.0027, 0.9991, 0.0813], ["Si", 0.2539, 0.2449, 0.0807], ["Si", 0.0073, 0.4971, 0.0821], ["Si", 0.2499, 0.7469, 0.0803], ["Si", 0.504, 0.9991, 0.084], ["Si", 0.7475, 0.2572, 0.0785], ["Si", 0.5031, 0.5041, 0.0805], ["Si", 0.7561, 0.74, 0.083], ["Si", 0.1276, 0.3709, 0.0399], ["Si", 0.3863, 0.119, 0.0406], ["Si", 0.1324, 0.8787, 0.0383], ["Si", 0.3755, 0.6197, 0.0385], ["Si", 0.6214, 0.3917, 0.0328], ["Si", 0.8679, 0.1177, 0.0416], ["Si", 0.6287, 0.8688, 0.0472], ["Si", 0.8882, 0.6232, 0.0408], ["Si", 0.9853, 0.2513, 0.0038], ["Si", 0.2925, 0.9709, 0.9994], ["Si", 0.9822, 0.7777, 0.0002], ["Si", 0.2754, 0.4669, 0.9982], ["Si", 0.4838, 0.2652, 0.9992], ["Si", 0.7607, 0.9673, 0.0032], ["Si", 0.4966, 0.7663, 0.0047], ["Si", 0.8246, 0.4889, 0.9896], ["O", 0.8916, 0.5703, 0.5894], ["Ge", 0.2152, 0.7479, 0.8089], ["O", 0.0756, 0.0927, 0.829], ["O", 0.5622, 0.2253, 0.9596], ["Ge", 0.6492, 0.4079, 0.535], ["O", 0.2379, 0.5259, 0.954], ["Ge", 0.3466, 0.5439, 0.9148], ["N", 0.4566, 0.1598, 0.5991], ["N", 0.2896, 0.4784, 0.8682], ["Ge", 0.3969, 0.8729, 0.4832], ["O", 0.0371, 0.7255, 0.9574], ["Ge", 0.8319, 0.3525, 0.59], ["O", 0.5214, 0.3204, 0.5209], ["O", 0.238, 0.041, 0.5813], ["O", 0.6562, 0.6935, 0.4412], ["N", 0.4631, 0.5015, 0.4533], ["Ge", 0.2368, 0.4296, 0.5457], ["O", 0.8209, 0.2144, 0.8156], ["O", 0.5239, 0.9342, 0.7489], ["Ge", 0.6801, 0.4792, 0.859], ["O", 0.3698, 0.411, 0.7882], ["Ge", 0.7975, 0.2266, 0.868], ["O", 0.8665, 0.5433, 0.9468], ["O", 0.9006, 0.7316, 0.6649], ["O", 0.185, 0.1607, 0.4465], ["Ge", 0.9601, 0.6097, 0.6368], ["Ge", 0.0644, 0.1192, 0.4811], ["Ge", 0.979, 0.8986, 0.5384], ["O", 0.1334, 0.8332, 0.845], ["Ge", 0.7653, 0.1148, 0.6838], ["N", 0.0383, 0.8967, 0.5939], ["O", 0.6721, 0.9998, 0.9651], ["Ge", 0.9494, 0.6525, 0.9199], ["Ge", 0.1326, 0.099, 0.9312], ["O", 0.5005, 0.9339, 0.5878], ["Ge", 0.5807, 0.588, 0.7078], ["O", 0.4825, 0.4736, 0.9365], ["O", 0.1121, 0.6514, 0.6245], ["O", 0.4197, 0.2447, 0.4492], ["O", 0.3756, 0.0008, 0.5144], ["O", 0.7007, 0.1149, 0.7322], ["Ge", 0.7853, 0.3478, 0.7878], ["Ge", 0.574, 0.6065, 0.9337], ["O", 0.954, 0.479, 0.6677], ["O", 0.7845, 0.7037, 0.8162], ["O", 0.1189, 0.6314, 0.4292], ["O", 0.1413, 0.5962, 0.8092], ["O", 0.5995, 0.7114, 0.9722], ["Ge", 0.1345, 0.7609, 0.585], ["O", 0.4788, 0.7146, 0.7075], ["O", 0.8811, 0.3778, 0.7478], ["Ge", 0.5628, 0.0878, 0.7588], ["Ge", 0.4853, 0.3536, 0.7564], ["Ge", 0.9771, 0.5872, 0.5412], ["O", 0.3581, 0.536, 0.545], ["O", 0.0448, 0.9871, 0.9063], ["O", 0.7488, 0.1029, 0.8972], ["O", 0.9573, 0.0601, 0.4477], ["O", 0.8781, 0.999, 0.6805], ["Ge", 0.4139, 0.683, 0.5573], ["Ge", 0.131, 0.4987, 0.8512], ["O", 0.6724, 0.4774, 0.9903], ["Ge", 0.076, 0.2271, 0.8578], ["O", 0.8338, 0.9215, 0.5271], ["Ge", 0.5556, 0.6283, 0.4769], ["O", 0.5459, 0.523, 0.8355], ["O", 0.0888, 0.4761, 0.5535], ["O", 0.8798, 0.9352, 0.8393], ["O", 0.6489, 0.5629, 0.6609], ["Ge", 0.8149, 0.6898, 0.765], ["O", 0.0562, 0.1791, 0.6218], ["O", 0.4544, 0.1999, 0.7436], ["O", 0.0891, 0.3593, 0.8289], ["O", 0.8152, 0.8344, 0.7416], ["O", 0.6348, 0.1177, 0.4235], ["O", 0.2598, 0.3155, 0.5806], ["O", 0.0678, 0.2691, 0.7053], ["Ge", 0.1471, 0.1927, 0.667], ["O", 0.454, 0.973, 0.6705], ["O", 0.6823, 0.333, 0.8811], ["O", 0.8505, 0.8609, 0.4233], ["O", 0.5733, 0.0949, 0.8118], ["O", 0.4929, 0.4564, 0.7167], ["O", 0.2885, 0.2666, 0.6628], ["O", 0.0949, 0.9991, 0.5138], ["Ge", 0.3887, 0.5237, 0.8254], ["O", 0.879, 0.3499, 0.99], ["Ge", 0.4604, 0.7692, 0.8595], ["O", 0.8642, 0.7665, 0.8967], ["O", 0.2539, 0.0311, 0.9563], ["O", 0.6689, 0.8513, 0.6743], ["Ge", 0.3876, 0.0348, 0.5663], ["O", 0.0027, 0.2515, 0.5027], ["O", 0.5042, 0.0803, 0.8961], ["O", 0.2701, 0.8145, 0.4547], ["N", 0.4687, 0.7409, 0.5076], ["N", 0.616, 0.8519, 0.8587], ["O", 0.439, 0.4313, 0.6297], ["O", 0.7738, 0.308, 0.4522], ["Ge", 0.0332, 0.9559, 0.8543], ["O", 0.821, 0.2625, 0.6743], ["Ge", 0.6216, 0.108, 0.9301], ["O", 0.1734, 0.7734, 0.7595], ["O", 0.1689, 0.03, 0.6663], ["Ge", 0.1156, 0.0263, 0.6149], ["O", 0.629, 0.3348, 0.7789], ["O", 0.7932, 0.3311, 0.5302], ["O", 0.6715, 0.1002, 0.6418], ["O", 0.0441, 0.1747, 0.9668], ["Ge", 0.4197, 0.3673, 0.4837], ["N", 0.0514, 0.7334, 0.5372], ["O", 0.3591, 0.344, 0.9893], ["Ge", 0.3702, 0.2907, 0.6177], ["O", 0.4916, 0.9297, 0.4454], ["O", 0.801, 0.4672, 0.8238], ["O", 0.2648, 0.3659, 0.4981], ["O", 0.6924, 0.5886, 0.8977], ["O", 0.1869, 0.207, 0.8961], ["O", 0.8964, 0.5231, 0.5015], ["N", 0.6705, 0.4183, 0.5885], ["Ge", 0.8984, 0.3634, 0.4837], ["Ge", 0.5293, 0.8659, 0.701], ["Ge", 0.8236, 0.849, 0.6893], ["Ge", 0.5704, 0.5152, 0.6172], ["O", 0.6431, 0.5529, 0.513], ["O", 0.3957, 0.8662, 0.9873], ["O", 0.2819, 0.364, 0.4013], ["O", 0.8693, 0.8723, 0.989], ["O", 0.6932, 0.5998, 0.7451], ["O", 0.0375, 0.5642, 0.8873], ["O", 0.9528, 0.6231, 0.7535], ["N", 0.372, 0.6912, 0.819], ["O", 0.9925, 0.4125, 0.4417], ["N", 0.4409, 0.6847, 0.9065], ["O", 0.3909, 0.9159, 0.849], ["O", 0.9437, 0.2543, 0.8872], ["Ge", 0.5305, 0.0376, 0.6285], ["Ge", 0.5309, 0.9979, 0.8515], ["Ge", 0.7795, 0.8148, 0.8541], ["O", 0.2948, 0.7745, 0.5767], ["Ge", 0.1147, 0.6209, 0.7415], ["Ge", 0.9317, 0.3514, 0.6989], ["O", 0.5255, 0.654, 0.5937]]}, "definitions": "The barrier for holes is the channel's valence edge less the insulator's, and that for electrons is the insulator's conduction edge less the channel's. By our own rule, the glass's valence edge passes over one filled level for every 20 anions, which in oxides usually puts it 0.2 to 0.7 eV under the highest, and with nitrogen can put it further. Its conduction edge passes over up to as many empty levels that are spread over fewer than ten atoms.", "notes_on_the_results": {"why_null": "Most of this design's stacks have no gap, so charge can cross their interfaces and pin the line-up. The mean barriers are left null, as are those of each stack with no gap."}, "run_times": ["r²SCAN and HSE06 on the channel's crystal in our DFT code (8 atoms): 26 s on 16 vCPUs (Intel Xeon).", "melt, quench and vibrations of the glass with PET-MAD, 6 runs (116 atoms): 1,190 to 2,680 s each on 4 vCPUs (AMD EPYC, Intel Xeon).", "r²SCAN relaxation of the glass in our DFT code, 6 runs (116 atoms): 173 to 667 s each on 16 vCPUs (AMD EPYC).", "levels of the glass in our DFT code, once with HSE06 and twice with dielectric-dependent PBE0, 6 runs (116 atoms): 464 to 934 s each on 16 vCPUs (AMD EPYC).", "melt and quench of the insulator on the channel with PET-MAD, 10 runs (231 atoms): 1,134 to 1,580 s each on 16 vCPUs (AMD EPYC).", "r²SCAN relaxation of the stack in our DFT code, 10 runs (231 atoms): 159 to 638 s each on 16 vCPUs (AMD EPYC, Intel Xeon)."]}